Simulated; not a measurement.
{"formula": "GaS", "space_group": "P-6m2", "property": "electric field gradients and quadrupole couplings", "method": {"name": "r²SCAN+rVV10", "program": "dft", "known_error": "In our tests on 74 crystals, 83 quadrupole couplings of various elements lay typically 10% from the measured ones, and within 25% four times in five, though small ones can be far off."}, "notes": ["The gradients are for atoms at rest. Vzz is the tensor's principal value of largest size. A coupling is the size of eQVzz/h, for the isotope's tabulated quadrupole moment Q (Stone, IAEA, INDC(NDS)-0833, 2021). A site's number counts its element's sites in the structure's order.", "The remaining notes are on the crystal's structure and ground state.", "The gap in r²SCAN+rVV10 is typically 20 to 30% too narrow, by our tests."], "structure": {"cell": {"a": 3.58, "c": 15.522}, "sites": [["Ga", "2g", 0, 0, 0.0785], ["Ga", "2h", "1/3", "2/3", 0.4215], ["S", "2g", 0, 0, 0.3525], ["S", "2i", "2/3", "1/3", 0.1475]], "relaxed_in": "r²SCAN+rVV10", "starting_structure": "a calculated one from the Alexandria database"}, "values": {"sites": {"Ga1": {"Vzz_1e21_V_per_m2": -8.44, "asymmetry": 0.0, "Vzz_axis": "along c (towards a neighbouring Ga)", "isotope": "69Ga", "quadrupole_coupling_size_MHz": 34.9, "highest_NQR_line_MHz": 17.4}, "Ga2": {"Vzz_1e21_V_per_m2": -8.46, "asymmetry": 0.0, "Vzz_axis": "along c (towards a neighbouring Ga)", "isotope": "69Ga", "quadrupole_coupling_size_MHz": 35.0, "highest_NQR_line_MHz": 17.5}, "S1": {"Vzz_1e21_V_per_m2": -5.73, "asymmetry": 0.0, "isotope": "33S", "quadrupole_coupling_size_MHz": 9.61, "highest_NQR_line_MHz": 4.81}, "S2": {"Vzz_1e21_V_per_m2": -5.68, "asymmetry": 0.0, "isotope": "33S", "quadrupole_coupling_size_MHz": 9.53, "highest_NQR_line_MHz": 4.76}}}, "ground_state": {"method": "r²SCAN+rVV10", "program": "dft", "energy_above_hull_meV_per_atom": 0, "magnetic_order": "none"}, "notes_on_the_results": {"notes": ["By Löwdin's projections, Ga1's p orbital along the axis of Vzz holds 0.74 electrons, and the two across it 0.51 each on average; Ga2's p orbital along the axis of Vzz holds 0.74 electrons, and the two across it 0.51 each on average. These counts move charge from anions to cations, so they compare only between sites with like neighbours, and to about 0.03 electron. In our tests such counts followed large changes of a gradient, but not always those of about 10%."]}, "run_times": {"this_property": ["r²SCAN+rVV10 single point with electric field gradients (8 atoms, 363 k-points): 14 s on 4 vCPUs (AMD EPYC).", "r²SCAN+rVV10 single point (8 atoms, 363 k-points): 15 s on 4 vCPUs (AMD EPYC).", "Together these used 1.9 vCPU-minutes."]}}